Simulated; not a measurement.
{"formula": "TeO2", "space_group": "P4_12_12", "property": "core-level shift in X-ray photoemission", "of": {"line": "Te 3d", "reference": "NiTe₂, in space group 164"}, "method": {"name": "r²SCAN without spin–orbit coupling, with a core electron taken out of one atom in a supercell of 48 atoms, and the valence electrons relaxed (ΔSCF). Our own script subtracts the reference crystal's result", "program": "VASP 6.6.1, with our DFT code and pydefect 0.10.1 for a charged supercell's images", "known_error": "In our tests on 16 lines of oxides with a gap, 11 shifts were 0.4 to 1.5 eV above the measured ones, by 1.1 on average, and the others, which were Ti's and those of the narrow-gap Bi₂O₂Se, were up to 0.8 below them."}, "notes": ["The hole leaves the supercell charged. The screening part includes a correction of +0.46 eV for its periodic images, with the electrons' permittivity of 4.8 to 5.4 that our DFT code gives in r²SCAN.", "Counted from the valence band's top, as the known error's measurements of such crystals are too, a shift tells as much of that top as of the atom's charge. Counted from the Fermi level, as most spectra are, the line would lie higher by up to that top's real distance from the conduction band. The top is r²SCAN's, whose error differs between kinds of state, so a small shift between two crystals with unlike tops may be the functional's.", "A positive shift is a higher binding energy than the reference's. The initial-state part is from the level's depth in the ground state, and the screening part is positive where the hole is screened less well than in the reference. Satellites, vibrations and surfaces are left out.", "The level's depth is from the crystal's own cell, and the screening part from two runs of the supercell with the same settings, with the hole and without. There the hole's atom is a species of its own, and the others may have softer PAW files.", "The reference was calculated at its measured structure.", "The remaining notes are on the crystal's structure and ground state.", "The gap in r²SCAN is typically 20 to 30% too narrow, by our tests."], "structure": {"cell": {"a": 4.845, "c": 7.704}, "sites": [["Te", "4a", 0.0299, 0.0299, 0], ["O", "8b", 0.1388, 0.262, 0.184]], "relaxed_in": "r²SCAN", "starting_structure": "a measured one from the Crystallography Open Database"}, "values": {"binding_energy_from_the_valence_band_top_eV": 574.86, "binding_energy_shift_eV": 2.24, "initial_state_part_eV": 0.32, "screening_part_eV": 1.91, "counted_from": "the valence band's top", "reference_counted_from": "the Fermi level"}, "ground_state": {"method": "r²SCAN", "program": "our DFT code", "energy_above_hull_meV_per_atom": 0, "magnetic_order": "none"}, "run_times": {"this_property": ["Our DFT code, r²SCAN DFPT permittivity and Born charges with their ground state (12 atoms, 75 k-points, 75-point k-mesh for the density and further k-points of its own for the field's response): 7 s on 16 vCPUs (AMD EPYC).", "pydefect, image-charge correction: 2 s on 4 vCPUs (AMD EPYC).", "Its runs, timed or not, include those on its reference."]}}